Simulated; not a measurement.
{"fragment": "BN", "formula": "BN", "face": "CsCl-type RuSi(110)", "about": "Part of a survey of atoms and small clusters of C, B, Si and P, some with N or O, which a precursor or co-reactant might leave in the thermal atomic layer deposition of RuSi on itself. The slab was cut from the crystal at rev-vdW-DF2's lattice (a = 2.931 Å), and is 6.3 Å thick, with its lowest 50% of atoms held and Ru and Si outermost. In rev-vdW-DF2 it had the lowest surface energy of 8 endings of 5 low-index faces that aren't polar, each in its smallest cell, at chemical potentials midway between those of the film's equilibria with its two neighbouring solids. In rev-vdW-DF2's tests of this slab with Cl, CO and an adatom, a finer k-mesh than the energies' moved an energy of adsorption by up to 0.03 eV (1.5%), a wider cell (where the site was the same) by 0.02 eV (1.1%), and more held layers by 0.04 eV (2.2%), where the percentages are of those energies' mean size. The film is taken to be this form of the crystal, though it may grow in another, or be amorphous.", "method": "Plane-wave PAW DFT. rev-vdW-DF2 made the structures and vibrations, from starts that learned potentials proposed, and r²SCAN+rVV10, optB88-vdW and RPBE are single points on those structures. optB88-vdW is close kin to rev-vdW-DF2, so their agreement shows little, and RPBE has no dispersion, so it binds large fragments too weakly. A star marks what is adsorbed. Each fragment is alone in its cell on a clean face, where a film that grows is crowded and rough. Energies are electronic, with no zero-point energy unless they say so. The slab is Ru32Si32, with its lowest 32 atoms held, in a cell of 0.97 nm² by 22.5 Å, with a dipole correction. Its k-mesh is 2×2 shifted for structures and 3×3 for energies, which are extrapolated from a Gaussian smearing of 0.2 eV. Each energy had a search for lower electronic states. rev-vdW-DF2's also tested for a magnet, and the other methods have spin only where it found one. Free molecules and solids were relaxed in rev-vdW-DF2 too, in cells and meshes of their own, and each method has one cutoff for them and the slab. Atoms count as bonded within 1.22 times the sum of their covalent radii plus 0.1 Å, and hollows of different stacking aren't told apart. Wavenumbers are with the slab held still, so by the reduced mass the stretch of a bond to one of its atoms is too low, by up to about half where that atom is much the lighter.", "search": "The learned potential PET-MAD relaxed 40 starts, which were made by docking it at random sites. It then tried 16 changes to the lowest. Another learned potential relaxed 48 more starts. DFT relaxed 5 of the proposed structures.", "known_errors": ["Against 9 binding energies of H, O and small molecules on Ru, Rh and Ir, derived from measurements, the mean absolute error was 0.33 eV (29% of the mean size) in rev-vdW-DF2, 0.49 (43%) in r²SCAN+rVV10, 0.33 (29%) in optB88-vdW and 0.29 (25%) in RPBE. In rev-vdW-DF2, all of them were too strong. RPBE's error is mostly that of NH₃ and two alkanes, which it binds too weakly or not at all. In rev-vdW-DF2, 7 differences between them of over 0.2 eV (0.61 on average) were 25% off, and 100% had the right sign. So rev-vdW-DF2 missed our pass mark (0.2 eV and 25%, with differences under 50% off and 85% right in sign). Trends between faces are barely tested. No measured case had a halogen, a precursor or a large ligand, or was on Mo or a compound.", "No measured case had B, Si, P, a bare cluster or a C–C scission, and the error in an energy of formation grows with each atom.", "A random 75 early fragments were searched again, about three times as hard and from another seed. In rev-vdW-DF2 that found a state over 0.1 eV lower (3% of a mean formation energy) in 6 of them, by at most 0.8 eV. The larger ones among them had had about 50 to 65 starts on PET-MAD, where later ones have 112."], "formation_energy_eV": {"reaction": "BH3(g) + NH3(g) → BN* + 3 H2(g)", "rev-vdW-DF2": -0.31, "r²SCAN+rVV10": -0.19, "optB88-vdW": -0.51, "RPBE": 0.36, "range": "0.87 eV, 254% of their mean size (0.32 eV without RPBE)", "signs": "differ, but only by RPBE's"}, "in_rev-vdW-DF2": {"bonded": "B to 2 Ru and 1 Si; N to 1 Si", "bonds_to_the_slab_Å": {"B1–Ru(s)": [1.98, 2.38], "B1–Si(s)": [2.44], "N2–Si(s)": [1.72]}, "own_bonds_Å": {"B1–N2": 1.34}, "bader_charge_e": -1.05, "bader_charges_e": {"B1": 1.0, "N2": -2.05}, "work_function_eV": {"clean": 5.14, "with_it": 5.22}, "d_band_centre_of_the_bonded_atoms_when_clean_eV": -1.33, "largest_move_of_a_slab_atom_Å": 1.51, "poses_and_their_eV_above_it_on_the_structures_mesh": [["B to 2 Ru and 1 Si; N to 1 Si", 0.0], ["B to 2 Ru and 1 Si; N to 2 Ru and 1 Si", 0.36], ["B to 1 Ru and 2 Si; N to 1 Ru and 1 Si", 0.54]], "structure_Å": "B1 0.00 0.00 1.29; N2 0.16 -1.19 1.89; Si(s) 1.58 -1.86 1.20; Ru(s) -1.62 -1.10 -0.05; Ru(s) -0.03 1.37 -0.14"}, "notes_on_the_results": {"doubts": ["It moves an atom of the slab by 1.51 Å, so it doesn't simply lie on the face as that was cut."]}, "run_times": ["a search for a fragment's poses with the learned potential PET-MAD (66 atoms): 115 s on 16 vCPUs (AMD EPYC).", "relaxations with a learned potential, and not DFT (66 atoms): 6 s on one shared H100.", "rev-vdW-DF2 relaxation of a slab, 6 runs (64 to 66 atoms): 22 to 199 s each on 16 vCPUs (AMD EPYC, Intel Xeon).", "rev-vdW-DF2 single point on a slab, with a search for lower electronic states, 3 runs (64 to 66 atoms): 13 to 270 s each on 16 vCPUs (AMD EPYC, Intel Xeon).", "r²SCAN+rVV10 single point on a slab, with a search for lower electronic states, 2 runs (64 to 66 atoms): 57 to 78 s each on 16 vCPUs (AMD EPYC).", "optB88-vdW single point on a slab, with a search for lower electronic states, 2 runs (64 to 66 atoms): 25 to 39 s each on 16 vCPUs (AMD EPYC, Intel Xeon).", "RPBE single point on a slab, with a search for lower electronic states, 2 runs (64 to 66 atoms): 15 to 35 s each on 16 vCPUs (AMD EPYC, Intel Xeon).", "rev-vdW-DF2 force constants of an adsorbate by finite differences in the DFT code (66 atoms): 98 s on 16 vCPUs (AMD EPYC)."]}